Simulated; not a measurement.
{"formula": "NaMoSi2O6", "space_group": "C2/c", "property": "Bader charges", "method": {"name": "r²SCAN+U (U = 2.7 eV on Mo), with Bader's analysis of the density", "program": "our DFT code", "known_error": "In our tests on over 100 crystals, our DFT code's and VASP's mean charges of an element differed by 0.01 e in the median, and by about 0.3 e at most, in perchlorates, where our DFT code's match a calculation with all the electrons."}, "notes": ["Sites are numbered by element in the order of the structure's list, and are given only where an element's atoms differ by 0.05 e or more.", "A Bader charge is not an oxidation state: in a salt it's usually smaller, and in an alloy it also counts how the atoms share the space.", "Our own script averages the atoms' charges, and gives any maximum of the density on a bond between two like atoms of a non-metal or metalloid to those atoms.", "The remaining notes are on the crystal's structure and ground state.", "In r²SCAN+U, our DFT code puts Mo₂O₃, of which our lists have no measured sample, 0.2 eV per Mo below a mixture of Mo and MoO₂, with the metal at its fitted energy. VASP, whose U acts on other orbitals, puts it 0.1 eV above. So the energy of a reaction in which trivalent Mo changes its valence is unsure by a few tenths of an eV per Mo, which can bear on the energy above the hull.", "The gap in r²SCAN+U may be too narrow, but a U on Mo or W can also open a gap in a crystal that is really a metal.", "r²SCAN+U can choose the wrong magnetic order, or give one to a crystal that really has none."], "structure": {"cell": {"a": 9.697, "b": 9.366, "c": 4.95, "beta": 98.33}, "sites": [["Na", "4e", 0, 0.0863, 0.25], ["Mo", "4e", 0, 0.7214, 0.25], ["Si", "8f", 0.2038, 0.4086, 0.2875], ["O", "8f", 0.1193, 0.2811, 0.1352], ["O", "8f", 0.1306, 0.1109, 0.6643], ["O", "8f", 0.1548, 0.4429, 0.5977]], "relaxed_in": "r²SCAN+U (U = 2.7 eV on Mo)", "starting_structure": "a calculated one from the Alexandria database"}, "values": {"mean_charges_e": {"Na": 0.88, "Mo": 2.05, "Si": 3.31, "O": -1.59}, "charges_of_unlike_sites_e": {"O1": -1.55, "O2": -1.55, "O3": -1.66}, "mean_basin_volumes_Å3": {"Na": 7.2, "Mo": 12.9, "Si": 2.9, "O": 14.2}}, "ground_state": {"method": "r²SCAN+U", "program": "our DFT code", "energy_above_hull_meV_per_atom": 65, "magnetic_order": "antiferromagnetic"}, "run_times": {"this_property": ["Our DFT code, r²SCAN+U single point with Bader charges (40 atoms, 96 k-points, spin-polarised): 44 s on 16 vCPUs (AMD EPYC)."]}}